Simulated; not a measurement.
{"formula": "LiHgSCl", "space_group": "R3m", "property": "effective masses", "method": {"name": "r²SCAN+rVV10 without spin–orbit coupling or phonons, as the bare bands' conductivity masses, averaged over each edge's carriers at 300 K", "program": "The DFT code and BoltzTraP2 26.3.1"}, "notes": ["A carrier's mass is the harmonic mean over directions.", "The distance to the next band is the least at one k-point, among the states within 0.1 eV of the edge.", "Spin–orbit coupling splits a degenerate valence top, and can make the holes' density-of-states mass lighter.", "The remaining notes are on the crystal's structure and ground state.", "Without spin–orbit coupling, a narrow gap in r²SCAN+rVV10 of a compound of Sb, Te, Hg or Tl can be too wide as well as too narrow."], "caution": "Some of these results are doubtful; see the notes after them.", "structure": {"cell": {"a": 4.156, "c": 19.087}, "sites": [["Li", "3a", 0, 0, 0], ["Hg", "3a", 0, 0, 0.4907], ["S", "3a", 0, 0, 0.1288], ["Cl", "3a", 0, 0, 0.64]], "relaxed_in": "r²SCAN+rVV10", "starting_structure": "a calculated one from the Alexandria database"}, "values": {"electron_mass_mₑ": 0.12, "electron_masses_by_direction_mₑ": {"in the ab plane": 0.089, "along c": 0.6}, "electron_density_of_states_mass_mₑ": 0.16, "effective_density_of_conduction_states_at_300_K_per_cm3": 1.6e+18, "conduction_bottom_at": "Γ", "distance_to_the_next_conduction_band_eV": 3.91, "hole_mass_mₑ": 0.55, "hole_masses_by_direction_mₑ": {"in the ab plane": 0.37, "along c": 29}, "hole_density_of_states_mass_mₑ": 2.0, "effective_density_of_valence_states_at_300_K_per_cm3": 6.9e+19, "valence_top_at": "Γ", "distance_to_the_next_valence_band_eV": 0.0}, "ground_state": {"method": "r²SCAN+rVV10", "program": "dft", "energy_above_hull_meV_per_atom": 110, "magnetic_order": "none"}, "notes_on_the_results": {"notes": ["Two bands meet at the valence top, to within 5 meV.", "The gap of these bands, 0.81 eV, is well under HSE06's with spin–orbit coupling, 1.45, so a light band's mass is probably too light."], "on_the_method": {"known_error": "These bands' gap is far from HSE06's, which our tests don't cover, and a light band's mass can then be off by a factor of two or more."}}, "run_times": {"this_property": ["r²SCAN+rVV10 single point with band energies, 6 runs (4 atoms, 256 k-points): from 10 s (bands at 84 k-points) to 20 s (bands at 212 k-points) on 4 vCPUs (Intel Xeon), summing to 93 s.", "BoltzTraP2, band interpolation and Boltzmann transport (4 atoms, 3 bands, 518 irreducible k-points): 35 s on 4 vCPUs (Intel Xeon).", "Together these used 8.5 vCPU-minutes."]}}